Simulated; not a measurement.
{"formula": "LaYAg2Pb2", "space_group": "P3m1", "property": "band gap", "method": {"name": "HSE06, without phonons or spin–orbit coupling, but for the values that name the coupling", "program": "dft", "known_error": "In our tests HSE06 closed several narrow gaps, of up to 0.3 eV, and an optical one of 0.75 eV. A zero can also be false where the real crystal has a lower symmetry."}, "values": {"band_gap_eV": 0.0, "band_gap_with_spin_orbit_eV": 0.0}, "structure": {"cell": {"a": 4.834, "c": 7.778}, "sites": [["La", "1a", 0, 0, 0], ["Y", "1a", 0, 0, 0.4973], ["Ag", "1b", "1/3", "2/3", 0.3224], ["Ag", "1c", "2/3", "1/3", 0.7884], ["Pb", "1b", "1/3", "2/3", 0.7099], ["Pb", "1c", "2/3", "1/3", 0.2246]], "relaxed_in": "r²SCAN", "starting_structure": "a calculated one from the Open Quantum Materials Database"}, "ground_state": {"method": "r²SCAN", "program": "dft", "energy_above_hull_meV_per_atom": 2, "band_gap_eV": 0.0, "band_gap_with_spin_orbit_eV": 0.0, "magnetic_order": "none"}, "notes_on_the_results": {"notes": ["When HSE06 is made self-consistent with spin–orbit coupling, any gap is still under 0.05 eV."]}, "run_times": {"this_property": ["HSE06 single point with band energies (6 atoms, 144 k-points, bands at 2 k-points): 53 s on 16 vCPUs (Intel Xeon).", "HSE06+SOC single point with band energies (6 atoms, 144 k-points, bands at 1 k-point): 6.7 min on 16 vCPUs (Intel Xeon).", "Together these used 2.0 vCPU-hours."]}}